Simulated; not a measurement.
{"property": "how strain changes a hop's barrier", "host": "fcc Au", "formula": "Au", "defect": "Al on a site of Au paired with a vacancy of Au", "symbol": "Al_Au–v_Au", "method": "Plane-wave PAW DFT, in a supercell of 108 sites with 4×4×4 k-points, Methfessel–Paxton smearing of 0.2 eV and the defect's own symmetry, at 0 K and without vibrations, dispersion or spin–orbit coupling. The starts are the lowest form and the highest saddle of the lowest path for long-range travel that a search with elastic bands had found in r²SCAN, without strain and with an older build. That path keeps the vacancy within 4.2 Å of the guest. PBEsol relaxed the atoms to 0.005 eV/Å without strain, and to 0.01 at each strain of the series. The saddle, to twice those forces, came from a minimum-mode search on 2×2×2 k-points that tested its curvature and order once but not its ends, and was mostly followed by relaxations across that mode and our own Newton steps along it. r²SCAN and RPBE each moved the atoms again, without strain. Each method has its own lattice and elastic constants, and its cutoff's middle is 390 eV in PBEsol, 450 eV in r²SCAN and 390 eV in RPBE. Each relaxed cell was searched for lower electronic states of that symmetry. A strained one starts from the unstrained structure and magnetic order, so another form may come lower under strain. Dipoles come from the stress less the perfect supercell's, averaged over the defect's own symmetry.", "known_error": "This kind missed its check against measurements. The main methods missed five measured migration volumes, all small and four of them in metals, by 93% of their mean size on average, and one in its sign. PBEsol came within 15% on average of ten activation volumes of diffusion in Cu, Ag, Au and Al, but those are mostly the vacancy's formation. Five interstitials' anisotropies at rest in bcc metals came within 4% on average, though four were measured only as one range. No compound or saddle's anisotropy was checked. The k-mesh suits the barrier and the migration volume, in which its error mostly cancels, but is coarse for each state's own relaxation volume and dipole. ", "definitions": "Strain and stress are positive in tension. The conventional cell's a lies along x and its b in the plane of x and y, and tensors are listed as xx, yy, zz, yz, xz and xy. The elastic dipole is minus the formation energy's slope in the strain, with the atoms' chemical potentials fixed. The relaxation volume is that energy's slope in the pressure, where 1 Å³ is 6.24 meV/GPa. It's the crystal's change of volume at a fixed number of sites. An atom's listed neighbours are only its nearest, and may leave out bonds that are over about a tenth longer. So these volumes and the series leave out the new site that a vacancy's atom may take elsewhere, which its formation volume and enthalpy would include. The barrier is the saddle's energy over the lowest form's, which needn't lie beside it, and leaves out the defect's formation. The migration dipole is the saddle's less the mean over the lowest form's orientations, and a positive migration volume means that pressure raises the barrier. Under biaxial strain the crystal is a film on the named plane with a free face, and under uniaxial stress a bar along the named direction with free sides, both by linear elasticity. Slopes are for the printed orientation under each equivalent plane or direction. The series takes at each sign the one that lowers the energy most, as if the defect could turn, and does so for the form and the saddle separately, so it gives the easiest copy of this hop, which needn't be enough for long-range travel. The barrier's slopes hold only while a strain splits the lowest form's orientations by less than kT.", "notes": ["Another saddle on the path lay within 0.15 eV of this one, and could become the highest under strain.", "Another form lay within 0.15 eV of the lowest, and could fall below it under strain."], "host_crystal": {"space_group": "Fm-3m", "a_b_c_Å": {"PBEsol": [4.083, 4.083, 4.083], "r²SCAN": [4.124, 4.124, 4.124], "RPBE": [4.198, 4.198, 4.198]}, "volume_per_atom_Å3": {"PBEsol": 17.01, "r²SCAN": 17.54, "RPBE": 18.5}, "bulk_modulus_GPa": {"PBEsol": 175, "r²SCAN": 154, "RPBE": 121}, "elastic_constants_in_PBEsol_GPa": {"C11": 193, "C12": 166, "C44": 34}}, "lowest_form": {"structure_in_PBEsol": {"point_group_within_0.04_Å": "4mm", "in_words": "One Al has 12 Au at 2.81 to 2.87 Å, and lies on a site of Au, which in the perfect crystal has 12 neighbours at a mean 2.89 Å. A site of Au, which in the perfect crystal has 12 neighbours at a mean 2.89 Å, is empty, with 12 Au at 2.82 to 2.83 Å from its middle.", "nearest_atoms_Å": ["Al 2.02 0.00 0.00", "Au 0.01 1.98 0.00", "Au 0.01 0.00 1.98", "Au 0.01 -1.98 0.00", "Au 0.01 0.00 -1.98", "Au -2.01 2.00 2.00", "Au -2.01 -2.00 2.00", "Au -2.01 2.00 -2.00", "Au -2.01 -2.00 -2.00", "Au 2.05 2.00 2.00", "Au -4.01 2.00 0.00", "Au -4.01 0.00 2.00", "Au 2.05 -2.00 2.00", "Au 2.05 2.00 -2.00", "Au -4.01 -2.00 0.00", "Au -4.01 0.00 -2.00", "Au 2.05 -2.00 -2.00", "Au 4.07 2.01 0.00", "Au 4.07 0.00 2.01", "Au 4.07 -2.01 0.00"]}, "Bader_charges_and_volumes_in_PBEsol": "Al +1.78 e and 7.5 Å³", "elastic_dipole_eV": {"PBEsol": [-10.8, -10.3, -10.3, 0.0, 0.0, 0.0], "r²SCAN": [-10.7, -10.1, -10.1, 0.0, 0.0, 0.0], "RPBE": [-8.4, -7.9, -7.9, 0.0, 0.0, 0.0]}, "relaxation_volume_Å3": {"PBEsol": -9.6, "r²SCAN": -10.7, "RPBE": -10.7}}, "saddle": {"structure_in_PBEsol": {"point_group_within_0.04_Å": "mmm", "in_words": "One Al lies between the sites, with 4 Au at 2.51 Å. A site of Au, which in the perfect crystal has 12 neighbours at a mean 2.89 Å, is empty, with 11 Au at 2.77 to 2.90 Å from its middle. A second has the same distances.", "nearest_atoms_Å": ["Al 0.00 0.00 0.00", "Au 1.01 -1.01 2.07", "Au -1.01 1.01 2.07", "Au 1.01 -1.01 -2.07", "Au -1.01 1.01 -2.07", "Au -2.97 0.94 0.00", "Au -0.94 2.97 0.00", "Au 2.97 -0.94 0.00", "Au 0.94 -2.97 0.00", "Au 3.01 3.01 0.00", "Au -3.01 -3.01 0.00", "Au -3.03 -1.03 2.03", "Au 1.03 3.03 2.03", "Au 3.03 1.03 2.03", "Au -1.03 -3.03 2.03", "Au -3.03 -1.03 -2.03", "Au 1.03 3.03 -2.03", "Au 3.03 1.03 -2.03", "Au -1.03 -3.03 -2.03"]}, "Bader_charges_and_volumes_in_PBEsol": "Al +1.87 e and 8.7 Å³"}, "hop": {"largest_moves_between_its_ends": "Al by (2.0, 2.0, 0.0) Å", "barrier_eV": {"PBEsol": 0.46, "r²SCAN": 0.33, "RPBE": 0.35}, "migration_dipole_eV": {"PBEsol": [2.1, 2.1, 5.4, 0.0, 0.0, 1.0], "r²SCAN": [2.5, 2.5, 5.0, 0.0, 0.0, 1.1], "RPBE": [2.0, 2.0, 4.1, 0.0, 0.0, 1.1]}, "migration_volume_Å3": {"PBEsol": 2.9, "r²SCAN": 3.5, "RPBE": 3.6}, "slopes_of_the_barrier": {"meV_per_%_of_biaxial_strain": {"(1 1 1), (1 1 -1)": {"PBEsol": -5, "r²SCAN": 0, "RPBE": 2}, "(1 -1 -1), (1 -1 1)": {"PBEsol": -35, "r²SCAN": -36, "RPBE": -33}}, "meV_per_%_of_strain_under_uniaxial_stress": {"[1 0 0], [0 1 0]": {"PBEsol": 14, "r²SCAN": 10, "RPBE": 8}, "[0 0 1]": {"PBEsol": -34, "r²SCAN": -27, "RPBE": -23}}}, "classical_rates_with_an_assumed_prefactor_of_1e13_per_s": {"at_400_°C": {"log10_of_hops_per_s": {"PBEsol": 9.6, "r²SCAN": 10.5, "RPBE": 10.4}, "factor_at_1_GPa_of_pressure": {"PBEsol": 0.73, "r²SCAN": 0.69, "RPBE": 0.68}, "range_of_the_methods_in_decades": 0.9}}}, "agreement_of_the_methods": "Each of the defect's volumes and slopes has 3 methods. Of the 6 that aren't close to zero, they agree on every sign, and their range is a median 15% of the largest size.", "series_in_PBEsol": {"hydrostatic_pressure": {"volume_change_%": [-1.5, 0.0, 1.5], "pressure_GPa": [2.75, 0.0, -2.5], "lowest_form": {"mean_distance_from_Al_to_its_12_nearest_Au_Å": [2.825, 2.839, 2.853], "mean_distance_from_an_empty_site_of_Au_to_its_neighbours_Å": [2.811, 2.829, 2.846]}, "saddle": {"mean_distance_from_Al_to_its_4_nearest_Au_Å": [2.502, 2.513, 2.523], "mean_distance_from_an_empty_site_of_Au_to_its_neighbours_less_any_that_has_left_its_site_Å": [2.835, 2.851, 2.867]}, "barrier_eV": [0.505, 0.457, 0.409]}, "biaxial_strain_on_(1 1 1)_unless_another_is_named": {"strain_%": [-2.0, -1.0, 0.0, 1.0, 2.0], "stress_GPa": [-4.1, -1.83, 0.0, 1.45, 2.59], "volume_change_per_unit_strain": 0.62, "lowest_form": {"mean_distance_from_Al_to_its_12_nearest_Au_Å": [2.826, 2.833, 2.839, 2.844, 2.849], "mean_distance_from_an_empty_site_of_Au_to_its_neighbours_Å": [2.811, 2.821, 2.829, 2.835, 2.84]}, "saddle": {"plane": ["(1 1 1)", "(1 1 1)", null, "(1 -1 -1)", "(1 -1 -1)"], "mean_distance_from_Al_to_its_4_nearest_Au_Å": [2.504, 2.509, 2.513, 2.518, 2.523], "mean_distance_from_an_empty_site_of_Au_to_its_neighbours_less_any_that_has_left_its_site_Å": [2.833, 2.843, 2.851, 2.856, 2.859]}, "barrier_eV": [0.467, 0.459, 0.457, 0.424, 0.407]}, "uniaxial_stress_along_[1 0 0]_unless_another_is_named": {"strain_%": [-1.0, 0.0, 1.0], "stress_GPa": [-0.35, 0.0, 0.42], "volume_change_per_unit_strain": 0.07, "lowest_form": {"direction": ["[1 0 0]", null, "[0 1 0]"], "mean_distance_from_Al_to_its_12_nearest_Au_Å": [2.837, 2.839, 2.839], "mean_distance_from_an_empty_site_of_Au_to_its_neighbours_Å": [2.827, 2.829, 2.829]}, "saddle": {"direction": ["[1 0 0]", null, "[0 0 1]"], "mean_distance_from_Al_to_its_4_nearest_Au_Å": [2.515, 2.513, 2.522], "mean_distance_from_an_empty_site_of_Au_to_its_neighbours_less_any_that_has_left_its_site_Å": [2.849, 2.851, 2.851]}, "barrier_eV": [0.447, 0.457, 0.425]}}, "run_times": ["PBEsol relaxation and search for lower states of the perfect supercell, in the DFT code (108 atoms): 73 s on 32 vCPUs (AMD EPYC).", "PBEsol relaxation and search for lower states, in the DFT code (107 atoms): 368 s on 32 vCPUs (Intel Xeon).", "PBEsol relaxations and searches for lower states under strain of the perfect supercell, in the DFT code, 6 runs (108 atoms): 198 to 465 s each on 32 vCPUs (AMD EPYC).", "PBEsol relaxations and searches for lower states under strain, in the DFT code, 3 runs (107 atoms): 692 to 2,493 s each on 32 vCPUs (AMD EPYC 9755, Intel Xeon).", "PBEsol saddle search, in the DFT code (107 atoms): 837 s on 32 vCPUs (Intel Xeon).", "PBEsol saddle search and search for lower states, in the DFT code (107 atoms): 324 s on 32 vCPUs (Intel Xeon).", "PBEsol saddle searches and searches for lower states under strain, in the DFT code, 3 runs (107 atoms): 458 to 2,556 s each on 32 vCPUs (Intel Xeon).", "r²SCAN relaxation and search for lower states of the perfect supercell, in the DFT code (108 atoms): 88 s on 32 vCPUs (AMD EPYC).", "r²SCAN relaxation and search for lower states, in the DFT code (107 atoms): 216 s on 32 vCPUs (AMD EPYC).", "r²SCAN saddle search and search for lower states, in the DFT code (107 atoms): 463 s on 32 vCPUs (Intel Xeon).", "RPBE relaxation and search for lower states of the perfect supercell, in the DFT code (108 atoms): 39 s on 32 vCPUs (AMD EPYC).", "RPBE relaxation and search for lower states, in the DFT code (107 atoms): 104 s on 32 vCPUs (AMD EPYC).", "RPBE saddle search and search for lower states, in the DFT code (107 atoms): 131 s on 32 vCPUs (AMD EPYC)."]}